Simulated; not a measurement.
{"formula": "Li4ZnFeO6", "space_group": "C2", "property": "relaxed structure and formation energy", "method": {"name": "r²SCAN+U (U = 2.5 eV on Fe)", "program": "dft", "known_error": "On oxides and halides with a U in our tests, it missed measured formation enthalpies by 0.03 eV per atom and volumes by 1% on average. Its competing phases and elements may have used any of our builds. Put on one zero, their energies agreed within 0.13 meV per atom in nine of ten, but about one magnetic run in fifty ended in another state."}, "notes": ["A learned potential took the relaxation's first steps, and DFT finished it. No distortion of lower symmetry was looked for, except any that an order of spins or orbitals brings, so the crystal may be unstable against one.", "The hull is built from a list of measured and predicted phases of these elements, in the same method. Most of those were relaxed by a learned potential and then loosely by DFT, which in a few left the potential's cell as it was.", "The energies of the metals with a U, and of O₂, F₂ and Cl₂, each have a shift that is fitted to measured formation enthalpies.", "A label such as Li1 counts that element's sites, in the structure's order.", "The formation energy is relative to bcc Li, hcp Zn, Fe's fitted energy and O₂'s fitted energy.", "Our list of phases has no other structure of this formula, so none was compared.", "Its gap is called direct or indirect in the zone of the magnetic cell, which is twice as large as the crystal's primitive cell and folds its bands.", "In our tests on oxides, the gap in r²SCAN with a U missed measured ones by 0.5 eV on average, and was about as often too wide as too narrow.", "r²SCAN+U can choose the wrong magnetic order, or give one to a crystal that really has none."], "caution": "Some of these results are doubtful; see the notes after them.", "structure": {"cell": {"a": 5.082, "b": 8.555, "c": 5.056, "beta": 111.51}, "sites": [["Li", "2a", 0, 0, 0], ["Li", "2a", 0, 0.331, 0], ["Li", "2a", 0, 0.6601, 0], ["Li", "2b", 0, 0.163, 0.5], ["Zn", "2b", 0, 0.8284, 0.5], ["Fe", "2b", 0, 0.4915, 0.5], ["O", "4c", 0.2175, 0.6533, 0.7341], ["O", "4c", 0.232, 0.491, 0.2832], ["O", "4c", 0.2311, 0.3468, 0.7369]], "relaxed_in": "r²SCAN+U (U = 2.5 eV on Fe)", "before_relaxation": {"source": "a calculated one from the Open Quantum Materials Database", "space_group": "C2", "cell": {"a": 5.034, "b": 8.661, "c": 4.996, "beta": 110.42}, "sites": [["Li", "2a", 0, 0, 0], ["Li", "2a", 0, 0.3264, 0], ["Li", "2a", 0, 0.6615, 0], ["Li", "2b", 0, 0.1634, 0.5], ["Zn", "2b", 0, 0.8288, 0.5], ["Fe", "2b", 0, 0.4949, 0.5], ["O", "4c", 0.225, 0.6517, 0.7369], ["O", "4c", 0.2286, 0.4923, 0.2738], ["O", "4c", 0.2356, 0.3452, 0.7359]]}}, "values": {"formation_energy_eV_per_atom": -1.71, "energy_above_hull_meV_per_atom": 50, "band_gap_eV": 0.32, "gap_is_direct": false, "least_direct_gap_eV": 0.35, "density_g_per_cm3": 3.98, "volume_Å3_per_atom": 8.52, "magnetic_order": "antiferromagnetic", "kind_of_order_is_decided_in_this_method": true, "net_moment_μB_per_formula_unit": 0.0, "dimensions_of_bonding": 3, "is_polar": true, "nearest_neighbours_Å": {"Fe–O": 1.82, "Zn–O": 1.97, "Li–O": 2.01}, "neighbours": {"Li1": "6 O (2 at 2.01, 2 at 2.04 and 2 at 2.31 Å) [LiO₆ octahedron, uneven bonds, angles 81 to 100°]", "Li2, Li3 and Li4": "6 O at 2.02 to 2.20 Å [LiO₆ octahedron, angles 80 to 97°]", "Zn": "6 O (2 at 1.97, 2 at 1.98 and 2 at 2.13 Å) [ZnO₆ octahedron, angles 79 to 95°]", "Fe": "6 O (2 at 1.82, 2 at 1.88 and 2 at 1.89 Å) [FeO₆ octahedron, angles 86 to 94°]", "O1, O2 and O3": "1 Fe at 1.82 to 1.89 Å, 1 Zn at 1.97 to 2.13 Å and 4 Li at 2.01 to 2.31 Å"}, "shortest_distances_of_other_pairs_Å": {"Li–Fe": 2.81, "Li–Li": 2.81, "Li–Zn": 2.85, "Zn–Fe": 2.88}, "lowest_mixture_of_other_formulas": [{"formula": "Li3FeO4", "space_group": "P2/c", "share_of_atoms": 0.667, "formation_energy_eV_per_atom": -1.812, "structure_is_by_analogy": true}, {"formula": "Li2O2", "space_group": "P6_3/mmc", "share_of_atoms": 0.167, "formation_energy_eV_per_atom": -1.602, "structure_is_from": "the Materials Project"}, {"formula": "ZnO", "space_group": "P6_3mc", "share_of_atoms": 0.167, "formation_energy_eV_per_atom": -1.71, "structure_is_from": "the Materials Project"}], "energy_above_that_mixture_meV_per_atom": 50}, "notes_on_the_results": {"notes": ["Through their 6 O, Li1 to Li3 each share edges with 8 Li, 2 Zn and 2 Fe, and corners with 2 Li (Li–O–Li 167 to 172°), 2 Zn and 2 Fe. Through its 6 O, Li4 shares edges with 6 Li, 3 Zn and 3 Fe, and corners with 6 Li (Li–O–Li 167 to 172°). Through its 6 O, Zn shares edges with 9 Li and 3 Fe, and corners with 6 Li. Through its 6 O, Fe shares edges with 9 Li and 3 Zn, and corners with 6 Li.", "In its magnetic order, a distortion strains the crystal by up to 0.6% and shifts atoms by up to 0.03 Å, which is averaged out in the structure that is given. Before that averaging, Fe has 6 O at 1.82 to 1.91 Å.", "Occupations of the d shells' natural orbitals, out of 1 for each spin, with U = 2.5 eV on Fe: Fe, majority 1.00 × 2, 0.99, 0.69, 0.67 and minority 0.44 × 2, 0.22, 0.21, 0.20.", "The electrons with a U may settle in several states, and this is the lowest that a search found in this cell."]}, "run_times": {"relaxation_and_ground_state": ["The learned potential PET-OMat, first guess at the structure, which DFT may not use (12 atoms): 11 s on 4 vCPUs (AMD EPYC).", "r²SCAN+U single point, 14 runs (12 atoms): from 19 s to 52 s (both of those: 100 k-points, spin-polarised) on 4 vCPUs (Intel Xeon), summing to 7.9 min.", "r²SCAN+U single point, 25 runs (spin-polarised): from 7 s (12 atoms, 294 k-points, light settings) to 77 s (24 atoms, 216 k-points) on 16 vCPUs, summing to 8.4 min.", "r²SCAN+U search for the lowest filling of the orbitals, 3 runs (spin-polarised, light settings): from 14 s (12 atoms, 3×3×3 k-mesh) to 48 s (24 atoms, 18 k-points) on 4 vCPUs (Intel Xeon), summing to 85 s.", "r²SCAN+U relaxation, 3 runs (spin-polarised): from 24 s (12 atoms, 360 k-points, 8 steps) to 85 s (12 atoms, 448 k-points, 10 steps) on 16 vCPUs, summing to 2.8 min.", "r²SCAN+U single point with band energies, 3 runs (24 atoms, 216 k-points, spin-polarised): from 64 s (bands at 15 k-points) to 2.6 min (bands at 336 k-points) on 16 vCPUs (Intel Xeon), summing to 4.8 min.", "Together these used 4.9 vCPU-hours."]}}